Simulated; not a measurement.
{"formula": "Ba3B6O11F2", "space_group": "P2_1", "property": "elastic stiffness", "method": {"name": "r²SCAN, from the stresses under strains of about 1% with the atoms relaxed, at 0 K", "program": "dft", "known_error": "In our tests of r²SCAN on semiconductors and insulators without moments, the bulk modulus was typically 6% from the measured one (167 crystals), and the shear modulus 4%, mostly too high (57)."}, "notes": ["The constants are the independent ones, in Voigt's notation, with x along a and y in the plane of a and b.", "The first three moduli are a polycrystal's, as Hill's means of Reuss's and Voigt's bounds, and they give the sound speeds and the Debye temperature. The hydrostatic bulk modulus is a single crystal's, in the limit of zero pressure. The minimum conductivity is Cahill's estimate of what vibrations alone would carry in the same solid fully disordered, at high temperature, and isn't the crystal's.", "An elastically stable crystal can still have unstable vibrations.", "The remaining notes are on the crystal's structure and ground state.", "The gap in r²SCAN is typically 20 to 30% too narrow, by our tests."], "structure": {"cell": {"a": 6.571, "b": 8.521, "c": 9.696, "beta": 101.27}, "sites": [["Ba", "2a", 0.0054, 0, 0.2398], ["Ba", "2a", 0.4363, 0.1537, 0.9649], ["Ba", "2a", 0.4383, 0.6465, 0.4578], ["B", "2a", 0.0052, 0.3202, 0.4524], ["B", "2a", 0.0791, 0.6274, 0.1358], ["B", "2a", 0.0821, 0.8528, 0.9338], ["B", "2a", 0.0916, 0.0959, 0.6349], ["B", "2a", 0.289, 0.3818, 0.2026], ["B", "2a", 0.3091, 0.8596, 0.7335], ["O", "2a", 0.0067, 0.6761, 0.2648], ["O", "2a", 0.0538, 0.4765, 0.4483], ["O", "2a", 0.0578, 0.022, 0.9584], ["O", "2a", 0.1164, 0.2917, 0.1582], ["O", "2a", 0.1214, 0.773, 0.0692], ["O", "2a", 0.1415, 0.2207, 0.535], ["O", "2a", 0.1765, 0.7612, 0.6237], ["O", "2a", 0.2618, 0.8214, 0.8687], ["O", "2a", 0.2841, 0.5414, 0.1864], ["O", "2a", 0.2876, 0.0241, 0.6958], ["O", "2a", 0.4704, 0.307, 0.2637], ["F", "2a", 0.3583, 0.4359, 0.8874], ["F", "2a", 0.3675, 0.933, 0.3863]], "relaxed_in": "r²SCAN", "starting_structure": "a measured one from the Crystallography Open Database"}, "values": {"bulk_modulus_GPa": 93.1, "shear_modulus_GPa": 46.7, "young_modulus_GPa": 120, "poisson_ratio": 0.29, "elastically_stable": true, "elastic_constants_GPa": {"C11": 150, "C12": 47.5, "C13": 72.2, "C22": 207, "C23": 78.0, "C33": 112, "C44": 64.5, "C55": 56.1, "C66": 44.6, "C15": 22.5, "C25": 9.0, "C35": 5.8, "C46": 12.0}, "density_g_per_cm3": 4.31, "hydrostatic_bulk_modulus_GPa": 90.1, "bulk_modulus_bounds_GPa": [90.1, 96.0], "shear_modulus_bounds_GPa": [42.3, 51.1], "universal_anisotropy_index": 1.1, "bulk_over_shear_modulus": 1.99, "young_moduli_along_x_y_z_GPa": [97.4, 152, 60.9], "linear_compressibilities_along_x_y_z_per_TPa": [3.92, 2.14, 5.03], "longitudinal_sound_speed_km_per_s": 6.0, "transverse_sound_speed_km_per_s": 3.29, "mean_sound_speed_km_per_s": 3.67, "debye_temperature_K": 476, "minimum_lattice_thermal_conductivity_W_per_m_K": 1.3}, "ground_state": {"method": "r²SCAN", "program": "dft", "energy_above_hull_meV_per_atom": 0, "magnetic_order": "none"}, "run_times": {"this_property": ["r²SCAN relaxation in a fixed cell for the elastic constants, 9 runs (44 atoms, 36 k-points): from 32 s (4 steps) to 93 s (6 steps) on 16 vCPUs, summing to 11 min."]}}